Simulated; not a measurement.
{"formula": "MnTa2Te6", "space_group": "C2/m", "property": "relaxed structure and formation energy", "method": {"name": "r²SCAN+rVV10", "program": "dft", "known_error": "On layered crystals in our tests, it missed measured formation enthalpies by 0.08 eV per atom and volumes by 1.9% on average. Its competing phases and elements may have used one too. Put on one zero, their energies agreed within 0.13 meV per atom in nine of ten, but about one magnetic run in fifty ended in another state."}, "notes": ["The values with spin–orbit coupling rest on a further run, with no atom moved and the spins started along c. All the others leave it out.", "The hull is built from a list of measured and predicted phases of these elements, in the same method. Most of those were relaxed by a learned potential and then loosely by DFT, which in a few left the potential's cell as it was.", "In our tests the cohesive energies of 22 transition metals missed by 0.4 eV per atom on average, and a compound carries its elements' errors in proportion.", "The states at the Fermi level are averaged over about 0.1 eV.", "A label such as Te1 counts that element's sites, in the structure's order.", "The formation energy is relative to antiferromagnetic δ-Mn (lower in r²SCAN+rVV10 than its usual form), bcc Ta and trigonal Te.", "Our list of phases has no other structure of this formula, so none was compared.", "r²SCAN+rVV10 can give a metal moments that are too large, or that the real one lacks, and can choose the wrong order."], "caution": "Some of these results are doubtful; see the notes after them.", "values": {"formation_energy_eV_per_atom": -0.402, "energy_above_hull_meV_per_atom": 21, "cohesive_energy_eV_per_atom": 4.31, "band_gap_eV": 0.0, "states_at_fermi_level_per_eV_per_atom": 0.41, "unenhanced_sommerfeld_coefficient_mJ_per_K2_per_mol_of_atoms": 0.96, "density_g_per_cm3": 8.17, "volume_Å3_per_atom": 26.72, "magnetic_order": "antiferromagnetic", "kind_of_order_is_decided_in_this_method": false, "net_moment_μB_per_formula_unit": 0.0, "formation_energy_with_spin_orbit_eV_per_atom": -0.405, "band_gap_with_spin_orbit_eV": 0.0, "states_at_fermi_level_with_spin_orbit_per_eV_per_atom": 0.41, "dimensions_of_bonding": 2, "is_polar": false, "nearest_neighbours_Å": {"Mn–Te": 2.69, "Ta–Te": 2.76}, "neighbours": {"Mn": "6 Te (4 at 2.69 and 2 at 2.71 Å) [MnTe₆ octahedron, angles 85 to 95°]", "Ta": "6 Te at 2.76 to 2.89 Å and 4 Ta (2 at 3.15 and 2 at 3.66 Å) [TaTe₆ octahedron, angles 80 to 111°]", "Te1": "1 Mn at 2.71 Å and 2 Ta at 2.82 Å", "Te2": "3 Ta (1 at 2.76 and 2 at 2.78 Å)", "Te3": "2 Mn at 2.69 Å and 1 Ta at 2.89 Å"}, "shortest_distances_of_other_pairs_Å": {"Mn–Mn": 3.66}, "lowest_mixture_of_other_formulas": [{"formula": "TaTe2", "space_group": "C2/m", "share_of_atoms": 0.5, "formation_energy_eV_per_atom": -0.428, "structure_is_from": "the Materials Project"}, {"formula": "TaTe4", "space_group": "P4/ncc", "share_of_atoms": 0.278, "formation_energy_eV_per_atom": -0.297, "structure_is_from": "the Materials Project"}, {"formula": "MnTe", "space_group": "P4/nmm", "share_of_atoms": 0.222, "formation_energy_eV_per_atom": -0.568, "structure_is_from": "our own calculations"}], "energy_above_that_mixture_meV_per_atom": 21}, "structure": {"cell": {"a": 14.704, "b": 3.66, "c": 9.34, "beta": 106.9}, "sites": [["Mn", "2a", 0, 0, 0], ["Ta", "4i", 0.3107, 0, 0.6299], ["Te", "4i", 0.0366, 0, 0.3018], ["Te", "4i", 0.3249, 0, 0.3416], ["Te", "4i", 0.3601, 0, 0.9529]], "relaxed_in": "r²SCAN+rVV10", "before_relaxation": {"source": "a calculated one from the Alexandria database", "space_group": "C2/m", "cell": {"a": 15.028, "b": 3.63, "c": 9.582, "beta": 108.78}, "sites": [["Mn", "2a", 0, 0, 0], ["Ta", "4i", 0.31, 0, 0.6278], ["Te", "4i", 0.0359, 0, 0.2946], ["Te", "4i", 0.3254, 0, 0.3455], ["Te", "4i", 0.3625, 0, 0.9495]]}}, "notes_on_the_results": {"notes": ["DFT reaches this structure both by itself and after a learned potential has taken the relaxation's first steps. No distortion of lower symmetry was looked for, except any that an order of spins or orbitals brings, so the crystal may be unstable against one.", "Through its 6 Te, Mn shares edges with 2 Mn and 4 Ta. Through its 6 Te, Ta shares edges with 2 Mn and 4 Ta.", "The strongest bonds, judged by their lengths, form layers, and the shortest contact between those is Te–Te at 3.72 Å.", "The MnTe in the mixture lies 12 meV per atom below its usual form, which is in space group P6_3/mmc (COD 1537607).", "The relaxed crystal is itself among the listed phases, one from Alexandria.", "The magnetic order is undecided, since the lowest states are too close to rank with confidence.", "In its magnetic order, a distortion shifts atoms by up to 0.03 Å, which is averaged out in the structure that is given."]}, "run_times": {"relaxation_and_ground_state": ["The learned potential PET-OMat, first guess at the structure, which DFT may not use (9 atoms): 10 s on 4 vCPUs (AMD EPYC).", "r²SCAN+rVV10 single point, 2 runs (9 atoms, spin-polarised): 20 s (40 k-points) and 25 s (60 k-points) on 4 vCPUs (AMD EPYC).", "r²SCAN+rVV10 single point, 16 runs (spin-polarised, light settings): from 11 s (9 atoms, 320 k-points) to 1.7 min (36 atoms, 80 k-points) on 16 vCPUs (AMD EPYC), summing to 9.8 min.", "r²SCAN+rVV10 relaxation, 8 runs (spin-polarised): from 17 s (9 atoms, 60 k-points, 5 steps) to 6.7 min (36 atoms, 192 k-points, 5 steps) on 16 vCPUs (AMD EPYC), summing to 15 min.", "r²SCAN+rVV10 single point with band energies (36 atoms, 192 k-points, bands at 178 k-points, spin-polarised): 5.8 min on 16 vCPUs (AMD EPYC).", "r²SCAN+rVV10 single point with density of states (36 atoms, 24 k-points, 192-point k-mesh for the density of states, spin-polarised): 1.9 min on 16 vCPUs (AMD EPYC).", "r²SCAN+rVV10+SOC single point with density of states (36 atoms, 24 k-points, 192-point k-mesh for the density of states): 1.9 h on 16 vCPUs (AMD EPYC).", "Together these used 40 vCPU-hours."]}}